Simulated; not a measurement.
{"formula": "La3Se4", "space_group": "I-43d", "property": "sound speeds, the Debye temperature, and rough estimates of the thermal conductivity", "method": {"name": "Christoffel's equation for sound, starting from the crystal as relaxed in rev-vdW-DF2", "program": "VASP 6.6.1", "run_in": "rev-vdW-DF2", "by_quantity": ["Debye temperature, longitudinal speed of sound, transverse speed of sound: rev-vdW-DF2, from the elastic constants"], "in_general": "The elastic constants, from strained cells in the ground state's own method, give the speeds and the Debye temperature. Cahill's model gives the conductivity of a glass, and Slack's formula a rough one for the crystal, with no scattering calculated and the anharmonicity guessed from Poisson's ratio. In our test on 51 measured crystals, with r²SCAN's elastic constants, Slack's was typically off by a factor of 2.6, either way. The ground state's own program gives the stresses. Our own scripts fit the elastic constants to them, and apply the published formulas."}, "values": {"longitudinal_sound_speed_of_a_polycrystal_in_km/s": 4.09, "shear_sound_speed_of_a_polycrystal_in_km/s": 2.14, "Debye_mean_of_the_sound_speeds_in_km/s": 2.4, "highest_sound_speed_in_any_direction_in_km/s": 4.17, "lowest_sound_speed_in_any_direction_in_km/s": 2.07, "acoustic_impedance_of_a_polycrystal_in_MRayl": 27.0, "Debye_temperature_from_the_elastic_constants_in_K": 240, "least_lattice_thermal_conductivity_at_300_K_by_Cahill's_model_in_W/(m_K)": 0.5, "lattice_thermal_conductivity_at_300_K_by_Slack's_formula_in_W/(m_K)": null}, "structure": {"cell": {"a": 9.036}, "sites": [["La", "12a", 0.375, 0, 0.25], ["Se", "16c", 0.0758, 0.0758, 0.0758]], "relaxed_in": "rev-vdW-DF2", "starting_structure": "a measured one from the Crystallography Open Database"}, "notes_on_the_results": {"notes": ["Sound, from the elastic constants by VASP's rev-vdW-DF2: in a polycrystal 4.09 km/s lengthwise and 2.14 in shear, from a bulk modulus of 69.9 GPa, a shear modulus of 30.3 GPa and a density of 6.59 g/cm³. Its acoustic impedance is 27.0 MRayl.", "The three waves' speeds in km/s are 4.17, 2.07 and 2.07 along a. Over all directions they range from 2.07 to 4.17.", "Debye temperature: 240 K, from a mean speed of 2.40 km/s, which is over the single crystal's directions and weights the slowest waves most.", "Cahill's model gives 0.50 W/(m K) at 300 K for the conductivity that its lattice would have as a glass, which is roughly the least that it could have.", "In rev-vdW-DF2 it is a metal, whose electrons carry and scatter heat, so Slack's estimate is left out."]}, "run_times": {"this_calculation": ["The learned potential PET-OMat, finite-difference Hessian to precondition DFT's relaxation, 2 runs (14 atoms): 8 s each on 4 vCPUs (Intel Xeon).", "VASP, rev-vdW-DF2 relaxation in a fixed cell for the elastic constants, 2 runs (14 atoms, 8×8×8 k-mesh, 4 steps): 28 to 39 min each on 16 vCPUs.", "Together these used 18 vCPU-hours."]}}